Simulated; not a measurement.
{"material": "amorphous In₆₉Zn₃₁ oxide", "family": "amorphous oxide semiconductors", "design": {"base": "In", "second": "Zn", "second_percent": 31, "third": null, "third_percent": 0, "fourth": null, "fourth_percent": 0}, "nominal_atomic_percent": {"In": 29.42, "O": 57.36, "Zn": 13.22}, "method": "One cell of this glass, which learned potentials quenched from the melt and DFT then relaxed. One cell's values scatter about the glass's. Springs kept the hot anions from pairing. So fast a quench leaves more disorder than a real glass has, and the composition may really crystallise or unmix. VASP then calculated the cells in r²SCAN+rVV10 at one k-point, without spin. A cell counts as relaxed if no force is over 0.15 eV/Å. A learned potential proposes how the ions follow a strain or a field, and directions in which it slides are pinned. That can leave one cell's modulus a fifth too high. The moduli are Voigt's averages, an upper bound. Neighbours are counted within 1.32 times the cation's usual distance to its three nearest anions, and their means are over the cations. The mean bond length averages each kind of bond's median. The formation energy is from the elements' crystals and molecules, whose runs had their own cutoff and k-meshes, with no correction. The electrons' responses are plain r²SCAN's. ε∞ is from our DFT code, by perturbation theory on a 3×3×3 mesh, with the cells as VASP had relaxed them. The ions' part of κ is VASP's, with Born charges from a finite field at one k-point. The spectrum is VASP's, of independent electrons on a 3×3×3 mesh, with the empty bands raised by HSE06's shift. Tauc's line is fitted where α is 30,000 to 200,000 per cm, and no gap is given where it ends well below the cells' lowest transitions. The index is at 633 nm, from our DFT code's ε∞, with that spectrum's dispersion.", "check_against_measurements": {"summary": "Against measurements on dense films and bulk glasses of oxides and oxynitrides, this method's mean error, and its root-mean-square error in a change, were: density 1% low and 5% (45 cases); Young's modulus 18% low and 21% (29 cases); index 1% high and 3% (34 cases); dielectric constant κ 3% low and 37% (76 cases); Tauc gap 13% low and 23% (31 cases, and 1 with no value). Over amorphous materials of all sorts, they were 1% high and 2% for 50 bond lengths, and 1% high and 13% for 53 coordination numbers. No formation energy or thermal conductivity was compared. Those cases had ε∞ from VASP's finite field at one k-point, so the index and κ with our DFT code's ε∞ haven't been compared with measurements.", "properties": {"density": {"bar": "met", "least_change_taken_as_resolved": "12%"}, "Young's modulus": {"bar": "missed, with an error in a change of 21% (23% among films), against a bar of 11% and 64% for predicting no change", "least_change_taken_as_resolved": "26%"}, "refractive index": {"bar": "missed, with an error in a change of 4.1% among films, against a bar of 3.5% and 19% for predicting no change", "least_change_taken_as_resolved": "7%"}, "dielectric constant κ": {"bar": "missed, with an error in a change of 37% (45% among films), against a bar of 15% and 90% for predicting no change", "least_change_taken_as_resolved": "57%"}, "mean bond length": {"bar": "missed, with an error in a change of 2.7% among films, against a bar of 2% and 22% for predicting no change", "least_change_taken_as_resolved": "4%"}, "mean coordination number": {"bar": "missed, with an error in a change of 13% (15% among films), against a bar of 10% and 69% for predicting no change", "least_change_taken_as_resolved": "17%"}}}, "atoms_in_the_cell": {"In": 30, "O": 59, "Zn": 14}, "density_g_per_cm3": 6.531, "youngs_modulus_gpa": 104.857, "mean_coordination": 5.227, "mean_bond_length_angstrom": 2.118, "formation_energy_ev_per_atom": -1.702, "static_dielectric_constant": 15.429, "refractive_index": 2.206, "bulk_modulus_gpa": 108.556, "shear_modulus_gpa": 39.155, "electronic_dielectric_constant": 4.56, "hse06_gap_between_levels_at_gamma_ev": 1.712, "failures": [], "structure_from_the_learned_potential": {"cubic_cell_side_angstrom": 11.074, "positions_angstrom": {"In": [[9.176, 8.155, 3.634], [7.274, 1.898, 5.953], [1.733, 4.492, 6.045], [2.041, 3.026, 3.324], [0.23, 11.014, 2.437], [5.737, 10.389, 7.332], [10.403, 2.148, 5.437], [7.79, 4.002, 9.214], [9.11, 5.415, 6.435], [3.065, 10.705, 1.626], [2.466, 2.584, 0.22], [3.759, 7.705, 0.321], [5.303, 1.84, 9.201], [1.733, 7.357, 3.547], [8.609, 9.192, 0.491], [10.848, 0.839, 10.606], [0.394, 8.975, 10.033], [5.547, 3.132, 1.137], [8.275, 0.77, 2.484], [4.885, 1.894, 3.975], [1.49, 5.574, 0.475], [8.494, 0.685, 8.66], [6.707, 7.195, 8.78], [7.595, 4.27, 3.615], [4.332, 4.873, 9.07], [4.353, 5.608, 3.22], [1.425, 10.093, 5.117], [5.932, 9.45, 2.864], [6.776, 7.38, 5.63], [6.64, 6.616, 0.741]], "O": [[3.144, 2.693, 5.097], [2.809, 6.557, 1.876], [7.278, 8.975, 4.36], [6.819, 2.299, 2.601], [0.982, 10.663, 9.005], [6.889, 8.476, 10.485], [3.003, 4.481, 10.589], [6.132, 5.287, 7.922], [8.206, 7.487, 1.839], [1.046, 2.275, 9.839], [8.235, 6.193, 4.56], [6.15, 5.042, 2.117], [9.48, 9.954, 2.41], [4.977, 6.297, 5.215], [10.853, 6.924, 2.918], [0.953, 10.397, 0.574], [4.332, 1.648, 0.117], [7.887, 5.907, 10.203], [1.854, 9.513, 3.079], [1.87, 7.379, 10.506], [4.589, 11.029, 3.068], [8.734, 3.538, 5.486], [9.333, 2.34, 9.775], [4.051, 3.422, 2.6], [10.378, 9.048, 5.254], [6.073, 3.489, 4.937], [4.068, 9.715, 0.167], [10.6, 5.074, 11.0], [10.058, 7.782, 10.958], [3.164, 8.362, 8.133], [5.049, 6.535, 10.27], [2.197, 0.158, 6.595], [2.914, 5.635, 7.461], [7.689, 10.841, 6.908], [5.648, 8.328, 7.16], [0.422, 0.68, 4.341], [4.317, 3.15, 7.764], [0.073, 7.513, 8.375], [0.662, 2.992, 7.105], [8.185, 7.144, 7.213], [9.579, 4.778, 8.348], [2.007, 1.348, 1.987], [0.385, 3.594, 4.39], [11.044, 5.878, 5.757], [9.291, 4.564, 2.424], [8.622, 0.954, 4.552], [7.029, 10.492, 1.383], [5.189, 7.678, 2.075], [10.022, 1.519, 1.487], [7.188, 2.384, 7.976], [2.0, 8.076, 5.521], [4.174, 0.347, 8.234], [6.002, 3.595, 10.264], [5.4, 0.87, 5.77], [6.549, 0.125, 9.38], [9.466, 10.442, 10.08], [10.064, 0.798, 7.063], [2.457, 5.39, 4.209], [1.192, 3.793, 1.554]], "Zn": [[3.732, 7.402, 6.533], [3.598, 1.589, 6.666], [5.234, 4.455, 6.386], [10.588, 5.202, 3.835], [2.71, 10.155, 8.285], [9.198, 10.472, 5.798], [10.837, 3.401, 8.864], [0.119, 7.702, 6.463], [9.84, 6.381, 9.526], [9.699, 6.295, 1.265], [5.869, 10.171, 10.799], [1.945, 6.954, 8.55], [0.84, 1.065, 7.72], [10.324, 3.451, 1.191]]}}, "structure_relaxed_by_dft": {"cubic_cell_side_angstrom": 11.048, "positions_angstrom": {"In": [[9.163, 8.123, 3.613], [7.258, 1.898, 5.931], [1.725, 4.499, 6.033], [2.0, 2.956, 3.333], [0.232, 10.979, 2.436], [5.725, 10.364, 7.324], [10.38, 2.15, 5.444], [7.779, 3.984, 9.199], [9.092, 5.407, 6.408], [3.069, 10.677, 1.607], [2.463, 2.59, 0.232], [3.742, 7.689, 0.302], [5.287, 1.839, 9.186], [1.736, 7.348, 3.549], [8.577, 9.166, 0.486], [10.832, 0.818, 10.577], [0.391, 8.937, 10.019], [5.536, 3.114, 1.138], [8.26, 0.762, 2.474], [4.863, 1.895, 3.967], [1.474, 5.565, 0.511], [8.478, 0.687, 8.639], [6.687, 7.178, 8.754], [7.579, 4.256, 3.592], [4.321, 4.862, 9.05], [4.329, 5.575, 3.22], [1.43, 10.088, 5.108], [5.921, 9.429, 2.873], [6.762, 7.36, 5.611], [6.613, 6.595, 0.742]], "O": [[3.132, 2.713, 5.099], [2.815, 6.541, 1.877], [7.281, 8.964, 4.361], [6.814, 2.29, 2.594], [0.964, 10.624, 8.982], [6.869, 8.455, 10.446], [2.996, 4.481, 10.581], [6.131, 5.278, 7.895], [8.176, 7.468, 1.837], [1.064, 2.251, 9.808], [8.223, 6.18, 4.532], [6.121, 5.021, 2.111], [9.461, 9.924, 2.407], [4.971, 6.278, 5.194], [10.84, 6.91, 2.881], [0.952, 10.342, 0.574], [4.322, 1.632, 0.122], [7.87, 5.879, 10.191], [1.865, 9.496, 3.078], [1.844, 7.352, 10.495], [4.568, 11.002, 3.073], [8.708, 3.536, 5.458], [9.313, 2.343, 9.774], [4.015, 3.398, 2.583], [10.37, 9.037, 5.217], [6.049, 3.486, 4.91], [4.043, 9.696, 0.135], [10.595, 5.03, 10.918], [10.019, 7.754, 10.93], [3.177, 8.331, 8.177], [5.035, 6.513, 10.238], [2.194, 0.159, 6.597], [2.909, 5.623, 7.454], [7.672, 10.799, 6.896], [5.622, 8.311, 7.123], [0.48, 0.737, 4.318], [4.304, 3.15, 7.75], [0.065, 7.501, 8.355], [0.669, 3.005, 7.106], [8.176, 7.144, 7.197], [9.549, 4.762, 8.31], [1.996, 1.331, 1.961], [0.369, 3.593, 4.388], [11.022, 5.881, 5.738], [9.256, 4.553, 2.377], [8.618, 0.953, 4.539], [7.007, 10.463, 1.384], [5.177, 7.674, 2.058], [10.005, 1.501, 1.473], [7.173, 2.38, 7.952], [2.016, 8.081, 5.528], [4.163, 0.347, 8.227], [5.984, 3.592, 10.243], [5.383, 0.859, 5.754], [6.543, 0.14, 9.368], [9.431, 10.412, 10.054], [10.042, 0.798, 7.055], [2.443, 5.399, 4.215], [1.174, 3.782, 1.574]], "Zn": [[3.722, 7.402, 6.531], [3.581, 1.59, 6.658], [5.215, 4.45, 6.363], [10.566, 5.19, 3.797], [2.707, 10.125, 8.297], [9.165, 10.433, 5.776], [10.829, 3.423, 8.878], [0.129, 7.703, 6.448], [9.803, 6.367, 9.481], [9.656, 6.259, 1.223], [5.851, 10.152, 10.774], [1.931, 6.921, 8.541], [0.852, 1.087, 7.725], [10.285, 3.427, 1.147]]}}, "run_times": ["r²SCAN response to a field in our DFT code, 4 runs (101 to 103 atoms): 30 to 35 s each on one H100."]}